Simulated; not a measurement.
{"formula": "CoRh2GeO6", "space_group": "R3", "property": "orbital make-up of the electronic states", "method": {"name": "r²SCAN+U (U = 2.3 eV on Co), with Löwdin's projections of the states", "program": "our DFT code", "known_error": "In our tests on eleven compounds of Cr to Ni, VASP's U, which acts on other orbitals than our DFT code's, gave the d states 1 to 9 points more of the valence edge, in one made the lowest empty state another band's, and moved the d states' centre up by up to 0.4 eV and the anion's p down by up to 0.6 in the five where those were compared, while another choice of orbitals often changes a share by 10 to 60% of itself."}, "notes": ["Our DFT code projects the states on free atoms' orbitals, made orthogonal by Löwdin's method, and our own script averages over energy, so counts and shares are approximate.", "A shell's centre is the mean energy of the middle 80% of its filled states, over all its element's atoms, and its marks are the means around their 10% and 90% points. Its count includes its share of the bonds, so a formally empty shell has one too.", "What a shell has below the lowest energy that is counted, as in the 2s bands of N, O and F, is left out, so its count can be short.", "Energies are from the valence-band top, and states are counted down to −12 eV, or −17 for Ge 4s. A shell may have gaps between its marks, so its centre is a mean and needn't be a level. Weight in a distant band can pull a mark far out, and the centre too.", "The U lowers the filled states of the shell that it acts on and raises the empty ones, so these figures depend on its size.", "The shares of the highest filled and the lowest empty state are means over any states that are degenerate with them. Those within 0.3 eV can differ, since a flatter band nearby can outweigh that state.", "The rest of the states lies in shells that aren't named, such as most elements' outer s, or in no orbital, as between the atoms. Most metals' empty p shells aren't projected on, so their neighbours' counts and shares take in part of that weight.", "The remaining notes are on the crystal's structure and ground state.", "In our tests on oxides, the gap in r²SCAN with a U missed measured ones by 0.5 eV on average, and was about as often too wide as too narrow.", "r²SCAN+U can choose the wrong magnetic order, or give one to a crystal that really has none."], "caution": "The crystal's structure or ground state is in some doubt; see the notes after the results.", "values": {"filled_shells": {"Co 3d": {"electrons_per_atom": 7.2, "centre_eV": -3.05, "lower_mark_eV": -6.0, "upper_mark_eV": -0.8}, "Rh 4d": {"electrons_per_atom": 7.3, "centre_eV": -2.19, "lower_mark_eV": -6.4, "upper_mark_eV": -0.2}, "Ge 4s": {"electrons_per_atom": 0.7, "centre_eV": -8.28, "lower_mark_eV": -9.5, "upper_mark_eV": -1.7}, "Ge 4p": {"electrons_per_atom": 0.9, "centre_eV": -6.21, "lower_mark_eV": -7.4, "upper_mark_eV": -2.4}, "O 2p": {"electrons_per_atom": 5.0, "centre_eV": -4.51, "lower_mark_eV": -7.2, "upper_mark_eV": -1.5}}, "shares_within_0.3_eV_of_the_valence_band_top_percent": {"Rh 4d": 61, "O 2p": 30, "Co 3d": 6, "Ge 4p": 1, "the rest": 2}, "shares_within_0.3_eV_of_the_conduction_band_bottom_percent": {"Rh 4d": 64, "O 2p": 22, "Ge 4p": 1, "Co 3d": 1, "Ge 4s": 1, "the rest": 10}, "shares_of_the_highest_filled_state_percent": {"Rh 4d": 57, "O 2p": 35, "Co 3d": 5, "Ge 4p": 2, "the rest": 1}, "shares_of_the_lowest_empty_state_percent": {"Rh 4d": 67, "O 2p": 18, "Ge 4s": 2, "Ge 4p": 2, "Co 3d": 1, "the rest": 11}, "other_spins_edge_below_the_valence_band_top_eV": 0.1, "other_spins_edge_above_the_conduction_band_bottom_eV": 0.0, "top_and_bottom_have_opposite_spins": false}, "structure": {"cell": {"a": 5.083, "c": 13.714}, "sites": [["Co", "3a", 0, 0, 0], ["Rh", "3a", 0, 0, 0.2037], ["Rh", "3a", 0, 0, 0.7062], ["Ge", "3a", 0, 0, 0.5076], ["O", "9b", 0.0024, 0.7115, 0.6033], ["O", "9b", 0.0066, 0.3606, 0.7788]], "relaxed_in": "r²SCAN+U (U = 2.3 eV on Co)", "starting_structure": "a calculated one from the Alexandria database"}, "ground_state": {"method": "r²SCAN+U", "program": "our DFT code", "energy_above_hull_meV_per_atom": 31, "magnetic_order": "ferromagnetic", "kind_of_order_is_decided_in_this_method": false}, "notes_on_the_results": {"notes": ["The remaining notes are on the crystal's structure and ground state.", "The magnetic order is undecided, since the lowest states are too close to rank with confidence.", "The gap depends on the order: in r²SCAN+U and on the same k-points, another state, with opposed spins and no net moment, has a gap that is 0.05 eV wider.", "The electrons with a U may settle in several states, and this is the lowest that a search found in this cell."]}, "run_times": {"this_property": ["Our DFT code, r²SCAN+U single point with density of states (10 atoms, 6×6×6 k-mesh, 13×13×13 k-mesh for the density of states, spin-polarised): 54 s on 16 vCPUs (AMD EPYC)."]}}